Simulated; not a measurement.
{"formula": "YBiIrO6", "space_group": "P-31c", "property": "band gap", "method": {"name": "HSE06, without phonons or spin–orbit coupling", "program": "dft", "known_error": "In our one test on a magnet of a 4d or 5d metal HSE06's gap was about 2 eV wider than the measured one, and in 44 magnetic insulators of 3d metals it missed by 0.7 eV on average."}, "notes": ["Spin–orbit coupling, which is left out, may narrow or close this gap.", "In our tests on 266 insulators with bismuth, it took 0.45 eV off the gap in the median, and up to 1.7.", "HSE06 with spin–orbit coupling isn't set up here for magnets.", "The remaining notes are on the crystal's structure and ground state.", "The ground state's two gaps alone don't show whether spin–orbit coupling has inverted the bands.", "The magnetic orders were compared without spin–orbit coupling, which is strong on Ir, and can change which is lowest.", "r²SCAN can choose the wrong magnetic order, or give one to a crystal that really has none."], "caution": "Some of these results are doubtful; see the notes after them.", "structure": {"cell": {"a": 5.529, "c": 9.447}, "sites": [["Y", "2c", "1/3", "2/3", 0.25], ["Bi", "2b", 0, 0, 0], ["Ir", "2d", "2/3", "1/3", 0.25], ["O", "12i", 0.0413, 0.3787, 0.6346]], "relaxed_in": "r²SCAN", "starting_structure": "a calculated one from the Alexandria database"}, "values": {"band_gap_eV": 0.86, "gap_type": "indirect", "valence_top_at": "Γ", "conduction_bottom_at": "L", "least_direct_gap_eV": 1.05, "least_direct_gap_at": "Γ", "band_gap_with_spin_orbit_eV": null}, "ground_state": {"method": "r²SCAN", "program": "dft", "energy_above_hull_meV_per_atom": 85, "band_gap_eV": 0.33, "band_gap_with_spin_orbit_eV": 0.21, "magnetic_order": "antiferromagnetic"}, "notes_on_the_results": {"notes": ["HSE06 can hold up moments and open a false gap in a compound of a 4d or 5d metal that is really a metal, as many ruthenates and molybdates are."]}, "run_times": {"this_property": ["HSE06 single point with band energies (18 atoms, 48 k-points, bands at 4 k-points, spin-polarised): 2.1 min on 16 vCPUs (AMD EPYC).", "PBEsol+U single point, 6 runs (18 atoms, 12 k-points, spin-polarised): 6 to 9 s each on 4 vCPUs (AMD EPYC), summing to 48 s.", "PBEsol+U search for the lowest filling of the orbitals (18 atoms, 12 k-points, spin-polarised, light settings): 5 s on 4 vCPUs (AMD EPYC).", "HSE06 single point with band energies (18 atoms, 48 k-points, bands at 4 k-points, spin-polarised): 2.9 min on 16 vCPUs (AMD EPYC).", "Together these used 83 vCPU-minutes."]}}